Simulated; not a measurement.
{"formula": "PbZrO3", "space_group": "I4/mcm", "property": "infrared spectrum", "method": {"name": "r²SCAN, from the harmonic vibrations at Γ and the Born charges", "program": "dft", "known_error": "In our tests of r²SCAN on 200 measured infrared and Raman lines of 41 crystals, half of the frequencies were within 1.6% and nine in ten within 7%, soft ones worst, but no intensity was compared with a measurement."}, "notes": ["Only a few kinds of bond are examined in naming a mode's motion, so it may also stretch others.", "The lines are at their harmonic, transverse frequencies, and a negative one is imaginary. Stability away from Γ wasn't calculated. Intensities are areas, averaged over directions and for a mole of the formula as it's written. A relative one has the largest as 100, and is null where symmetry forbids the line. Brackets give the direction of the field that is absorbed. Only the main shares of the kinetic energy are given.", "The values leave out spin–orbit coupling.", "The remaining notes are on the crystal's structure and ground state.", "The gap in r²SCAN is typically 20 to 30% too narrow, by our tests.", "With spin–orbit coupling a gap in r²SCAN is usually too narrow, so it needn't be nearer the real one than the gap without."], "caution": "Some of these results are doubtful; see the notes after them.", "structure": {"cell": {"a": 5.807, "c": 8.388}, "sites": [["Pb", "4b", 0, 0.5, 0.25], ["Zr", "4c", 0, 0, 0], ["O", "4a", 0, 0, 0.25], ["O", "8h", 0.1956, 0.6956, 0]], "relaxed_in": "r²SCAN", "starting_structure": "a calculated one from the Open Quantum Materials Database"}, "values": {"infrared_active_lines": 8, "strongest_line_cm-1": null, "as_calculated_for_the_unstable_structure": {"strongest_line_cm-1": null, "its_intensity_km_per_mol": null, "total_intensity_km_per_mol": 7472, "highest_polar_longitudinal_frequency_cm-1": 670, "lines": [{"frequency_cm-1": -102, "symmetry": "A2u (∥ c)", "relative_intensity": 79, "raman_active": false, "kinetic_energy": "O 65%, Pb 29%"}, {"frequency_cm-1": -98, "symmetry": "Eg", "relative_intensity": null, "raman_active": true, "kinetic_energy": "O 85%, Pb 15%"}, {"frequency_cm-1": -63, "symmetry": "Eu (⊥ c)", "relative_intensity": 100, "raman_active": false, "kinetic_energy": "O 62%, Pb 30%"}, {"frequency_cm-1": 46, "symmetry": "B2g", "relative_intensity": null, "raman_active": true, "kinetic_energy": "Pb 98%"}, {"frequency_cm-1": 67, "symmetry": "Eg", "relative_intensity": null, "raman_active": true, "kinetic_energy": "Pb 83%, O 17%"}, {"frequency_cm-1": 169, "symmetry": "Eu (⊥ c)", "relative_intensity": 75, "raman_active": false, "kinetic_energy": "Zr 56%, O 34%"}, {"frequency_cm-1": 176, "symmetry": "A2u (∥ c)", "relative_intensity": 59, "raman_active": false, "kinetic_energy": "Zr 65%, O 24%"}, {"frequency_cm-1": 207, "symmetry": "Eu (⊥ c)", "relative_intensity": 43, "raman_active": false, "kinetic_energy": "O 87%"}, {"frequency_cm-1": 240, "symmetry": "B1u", "relative_intensity": null, "raman_active": false, "kinetic_energy": "O 100%"}, {"frequency_cm-1": 248, "symmetry": "A1g", "relative_intensity": null, "raman_active": true, "kinetic_energy": "O 100%"}, {"frequency_cm-1": 292, "symmetry": "A1u", "relative_intensity": null, "raman_active": false, "kinetic_energy": "Zr 100%"}, {"frequency_cm-1": 292, "symmetry": "Eu (⊥ c)", "relative_intensity": 16, "raman_active": false, "kinetic_energy": "Zr 94%"}, {"frequency_cm-1": 311, "symmetry": "Eg", "relative_intensity": null, "raman_active": true, "kinetic_energy": "O 98%"}, {"frequency_cm-1": 344, "symmetry": "B2g", "relative_intensity": null, "raman_active": true, "kinetic_energy": "O 98%"}, {"frequency_cm-1": 481, "symmetry": "Eu (⊥ c)", "relative_intensity": 97, "raman_active": false, "kinetic_energy": "O 98%", "motion": "stretches Zr–O"}, {"frequency_cm-1": 507, "symmetry": "A2u (∥ c)", "relative_intensity": 56, "raman_active": false, "kinetic_energy": "O 98%", "motion": "stretches Zr–O"}, {"frequency_cm-1": 542, "symmetry": "B1g", "relative_intensity": null, "raman_active": true, "kinetic_energy": "O 100%", "motion": "stretches Zr–O"}, {"frequency_cm-1": 548, "symmetry": "A2g", "relative_intensity": null, "raman_active": false, "kinetic_energy": "O 100%", "motion": "stretches Zr–O"}, {"frequency_cm-1": 790, "symmetry": "A2g", "relative_intensity": null, "raman_active": false, "kinetic_energy": "O 100%", "motion": "stretches Zr–O"}]}}, "ground_state": {"method": "r²SCAN", "program": "dft", "energy_above_hull_meV_per_atom": 56, "magnetic_order": "none"}, "notes_on_the_results": {"notes": ["By symmetry, the optical modes are A1g + B1g + 2B2g + 3Eg, seen in Raman spectra alone; 3A2u + 5Eu, seen in infrared spectra alone; and A1u + 2A2g + B1u, seen in neither.", "The mode at 63i cm⁻¹ would give the strongest line if its frequency were real. The second strongest line, at 481 cm⁻¹, is 97% as strong as the strongest, so a small error could make them change places. No line or strength counts as a value, since the structure is unstable.", "The Born charges, as means over directions and each element's atoms, are 3.70 for Pb, 5.90 for Zr and −3.20 for O. A line's dipole needn't follow from the mean Born charges, since their principal values run from −4.78 to −2.34 for O.", "An imaginary frequency means that in r²SCAN the crystal would distort along that vibration. Moving the atoms along the vibration at 102i cm⁻¹ would lower the space group to I4cm.", "The remaining notes are on the crystal's structure and ground state.", "Another structure of this formula, a measured one (COD 2003071) in space group Pbam, lies 22 meV per atom below the crystal."]}, "run_times": {"this_property": ["r²SCAN DFPT Γ-point phonons, permittivity and Born charges with their ground state (10 atoms, 5×5×5 k-mesh, further k-points of its own for the field's response): 23 s on 16 vCPUs (AMD EPYC)."]}}